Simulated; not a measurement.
{"formula": "Ba6RhAs2I3", "space_group": "C2/m", "property": "relaxed structure and formation energy", "method": {"name": "r²SCAN+rVV10", "program": "dft"}, "notes": ["A learned potential took the relaxation's first steps, and DFT finished it. No distortion of lower symmetry was looked for, except any that an order of spins or orbitals brings, so the crystal may be unstable against one.", "The values with spin–orbit coupling rest on a further run, with no atom moved. All the others leave it out.", "The hull is built from a list of measured and predicted phases of these elements, in the same method. Most of those were relaxed by a learned potential and then loosely by DFT, which in a few left the potential's cell as it was.", "In our tests the cohesive energies of 22 transition metals missed by 0.4 eV per atom on average, and a compound carries its elements' errors in proportion.", "A label such as Ba1 counts that element's sites, in the structure's order.", "The formation energy is relative to bcc Ba, fcc Rh, grey As and solid I₂.", "Our list of phases has no other structure of this formula, so none was compared.", "In our tests on compounds of Rh, Ir, Pd, Pt or Au with oxygen or a halogen, the gap in r²SCAN+rVV10 was typically 30 to 50% narrower than HSE06's, which may itself be too wide."], "values": {"formation_energy_eV_per_atom": -1.498, "energy_above_hull_meV_per_atom": 0, "cohesive_energy_eV_per_atom": 3.97, "band_gap_eV": 1.74, "gap_is_direct": false, "least_direct_gap_eV": 1.77, "density_g_per_cm3": 5.08, "volume_Å3_per_atom": 39.69, "magnetic_order": "none", "formation_energy_with_spin_orbit_eV_per_atom": -1.491, "band_gap_with_spin_orbit_eV": 1.71, "least_direct_gap_with_spin_orbit_eV": 1.74, "dimensions_of_bonding": 3, "is_polar": false, "nearest_neighbours_Å": {"Ba–Rh": 3.09, "Ba–As": 3.23, "Ba–I": 3.64}, "neighbours": {"Ba1": "1 Rh at 3.10 Å, 2 As at 3.23 Å and 3 I (2 at 3.66 and 1 at 3.75 Å)", "Ba2": "1 Rh at 3.09 Å, 2 As at 3.23 Å and 3 I (2 at 3.64 and 1 at 3.73 Å)", "Rh": "6 Ba (4 at 3.09 and 2 at 3.10 Å) [octahedron, angles 86 to 94°]", "As": "6 Ba at 3.23 Å", "I1": "6 Ba (4 at 3.64 and 2 at 3.75 Å)", "I2": "6 Ba (2 at 3.64, 2 at 3.66 and 2 at 3.73 Å)"}, "lowest_mixture_of_other_formulas": [{"formula": "Ba2AsI", "space_group": "R-3m", "share_of_atoms": 0.667, "formation_energy_eV_per_atom": -1.756, "structure_is_by_analogy": true}, {"formula": "Ba3RhI2", "space_group": "C2/m", "share_of_atoms": 0.188, "formation_energy_eV_per_atom": -1.193, "structure_is_from": "Alexandria"}, {"formula": "Ba2Rh2I", "space_group": "R-3m", "share_of_atoms": 0.104, "formation_energy_eV_per_atom": -0.82, "structure_is_by_analogy": true}, {"formula": "Ba3Rh", "space_group": "C2/m", "share_of_atoms": 0.042, "formation_energy_eV_per_atom": -0.191, "structure_is_by_analogy": true}], "energy_above_that_mixture_meV_per_atom": -11}, "structure": {"cell": {"a": 8.16, "b": 14.13, "c": 8.7, "beta": 108.23}, "sites": [["Ba", "4i", 0.2534, 0, 0.799], ["Ba", "8j", 0.227, 0.1602, 0.2002], ["Rh", "2a", 0, 0, 0], ["As", "4g", 0, 0.3336, 0], ["I", "2d", 0, 0.5, 0.5], ["I", "4h", 0, 0.1696, 0.5]], "relaxed_in": "r²SCAN+rVV10", "before_relaxation": {"source": "a calculated one from the Alexandria database", "space_group": "C2/m", "cell": {"a": 8.255, "b": 14.296, "c": 8.893, "beta": 108.03}, "sites": [["Ba", "4i", 0.254, 0, 0.7998], ["Ba", "8j", 0.227, 0.1604, 0.1996], ["Rh", "2a", 0, 0, 0], ["As", "4g", 0, 0.3335, 0], ["I", "2d", 0, 0.5, 0.5], ["I", "4h", 0, 0.1686, 0.5]]}}, "notes_on_the_results": {"notes": ["Through its 2 As and 3 I, each Ba shares edges with 8 Ba, and corners with 9 Ba (Ba–As/I–Ba 77 to 180°). That count leaves out Rh.", "No moments survive from a start with parallel spins.", "The band gap is indirect, from the zone-boundary point k = (0.5, 0.5, 0) to the zone-boundary point k = (0, 1, 0.5). The least direct gap lies at the zone-boundary point k = (0, 1, 0.5). Here k is in the reciprocal axes of the conventional cell."], "on_the_method": {"known_error": "On compounds with a large volume per atom in our tests, it missed measured formation enthalpies by 0.06 eV per atom and volumes by 1.7% on average. Its competing phases and elements may have used any of our builds. Put on one zero, their energies agreed within 0.13 meV per atom in nine of ten, but about one magnetic run in fifty ended in another state."}}, "run_times": {"relaxation_and_ground_state": ["The learned potential PET-MAD, first guess at the structure, which DFT may not use (12 atoms): 14 s on 4 vCPUs (AMD EPYC).", "r²SCAN+rVV10 single point, 2 runs (12 atoms): 14 s (16 k-points) and 33 s (3×3×3 k-mesh, spin-polarised) on 4 vCPUs (Intel Xeon).", "r²SCAN+rVV10 relaxation, 2 runs (12 atoms): 10 s (100 k-points, 2 steps) and 16 s (3×3×3 k-mesh, 5 steps) on 16 vCPUs.", "r²SCAN+rVV10 single point with band energies, 3 runs (12 atoms, 3×3×3 k-mesh): from 8 s (bands at 51 k-points) to 46 s (bands at 113 k-points) on 16 vCPUs, summing to 65 s.", "r²SCAN+rVV10+SOC single point with band energies (12 atoms, 16 k-points, bands at 10 k-points): 11 s on 16 vCPUs (AMD EPYC).", "Together these used 31 vCPU-minutes."]}}